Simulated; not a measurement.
{"formula": "Ba3SnP3", "space_group": "P2_1/c", "property": "point defect", "of": {"defect": "Se on P's site", "site": ["P", "4e", 0.2574, 0.6972, 0.8749]}, "method": {"name": "DD-RSH-CAM supercell at one k-point, with the atoms held where r²SCAN+rVV10 left them after a search in PBEsol, and corrected for its size", "program": "VASP 6.6.1, with our DFT code for the band gap and the permittivities, and pydefect 0.10.1 for the correction", "known_error": "Seventeen donors' levels were 0.19 eV from measured ones on average, but the six deeper than 0.1 eV were 0.4 off and the worst 1.7."}, "notes": ["VASP then ran DD-RSH-CAM on four of the defect's structures and on the perfect cell, with the atoms held. Those are the states that were stable in r²SCAN or might become so, and the hybrid hasn't tested any other charge. The valence-band top is the perfect cell's highest level, moved by r²SCAN's step from its k-point to the true top, and the gap of 1.5 eV is DD-RSH-CAM's by our DFT code. These values leave out spin–orbit coupling, which hardly changes the ground state's gap. DD-RSH-CAM's share of exact exchange falls from 100% at short range to 11% at long range, which is the inverse of the crystal's electronic permittivity, and is half way between at 0.4 Å.", "The exact exchange is cut off at 7.5 Å, the radius of a sphere of the supercell's volume, but the nearest images lie only 9.5 Å apart. A bond's or an ion's electrons spread over an Å or two, so they partly exchange with their own copies, which lowers the valence band, and can put a level in DD-RSH-CAM too high in the gap by perhaps 0.2 eV."], "caution": "Some of these results are doubtful; see the notes after them.", "structure": {"cell": {"a": 8.819, "b": 12.697, "c": 8.625, "beta": 114.23}, "sites": [["Ba", "4e", 0.0001, 0.1648, 0.0088], ["Ba", "4e", 0.2321, 0.5696, 0.2016], ["Ba", "4e", 0.4396, 0.2053, 0.821], ["Sn", "4e", 0.3354, 0.5062, 0.8616], ["P", "4e", 0.1664, 0.1322, 0.433], ["P", "4e", 0.2574, 0.6972, 0.8749], ["P", "4e", 0.3407, 0.0314, 0.0806]], "relaxed_in": "r²SCAN+rVV10", "starting_structure": "a calculated one from the Materials Project"}, "values": {"stable_charges": null, "transition_levels": null}, "ground_state": {"method": "r²SCAN+rVV10", "program": "our DFT code", "energy_above_hull_meV_per_atom": 0, "magnetic_order": "none"}, "notes_on_the_results": {"notes": ["Charges from +1 to −1 were calculated, in a supercell of 56 atoms whose images lie 9.5 Å apart. There, at one mean-value k-point, away from Γ, VASP relaxed twelve defect structures with PBEsol, and then, with r²SCAN+rVV10, the best at each charge that the defect held. A relaxation stops, often at its first step in the second functional, once it is predicted to gain under 4 meV more in the first or 8 meV in the second, and that gain is counted. One that runs out of steps may have up to 50 meV left. The size correction (after Kumagai and Oba) uses a static permittivity of 21 to 28 by axis. Of three sites it is on the one that is lowest at a charge of +1, by 0.02 and 0.17 eV in PBEsol. Its other charges were started only there, and on another site its levels may differ.", "Its levels in DD-RSH-CAM aren't settled, since the exact exchange reaches too far for a supercell of this shape.", "Counting from the valence-band top, the study from r²SCAN+rVV10's energies, in HSE06's gap of 1.4 eV, has (+1/−1) at 0.96 eV. That puts (+1/−1) 0.42 eV below HSE06's conduction-band bottom.", "These further numbers aren't settled. By DD-RSH-CAM's own states, at +1, 0 and −1, (+1/−1) lies 0.41 eV below the conduction-band bottom, and the metastable (+1/0) lies 0.26 eV below the conduction-band bottom.", "The remaining notes are on the crystal's structure and ground state.", "At its size, the gap in r²SCAN+rVV10 is typically 20 to 40% too narrow, by our tests, and can be under half the real one."]}, "run_times": {"this_property": ["Our DFT code, r²SCAN DFPT permittivity and Born charges with their ground state (28 atoms, 32 k-points, further k-points of its own for the field's response): 4.8 min on 16 vCPUs (AMD EPYC).", "Our DFT code, RPA@r²SCAN dielectric matrix at one q-point with its ground state (28 atoms, 1 k-point, 3,674 empty bands, 100 eV screening cutoff): 3.6 min on 16 vCPUs (AMD EPYC).", "Our DFT code, DD-RSH-CAM single point (28 atoms, 10 k-points): 3.4 min on 32 vCPUs (AMD EPYC).", "Our DFT code, DD-RSH-CAM's screened stand-in single point with band energies (28 atoms, 10 k-points, bands at 6 k-points): 6.6 min on 32 vCPUs (AMD EPYC).", "Our DFT code, r²SCAN single point (28 atoms, 12 k-points): 24 s on 4 vCPUs (AMD EPYC).", "Our DFT code, r²SCAN single point (28 atoms, 48 k-points): 22 s on 16 vCPUs (AMD EPYC).", "Our DFT code, r²SCAN single point with band energies, 3 runs (28 atoms, 12 k-points): from 11 s (bands at 10 k-points) to 31 s (bands at 49 k-points) on 16 vCPUs (AMD EPYC), summing to 57 s.", "Our DFT code, HSE06 single point with band energies (28 atoms, 10 k-points, bands at 6 k-points): 6.3 min on 32 vCPUs (AMD EPYC).", "Our DFT code, r²SCAN single point with band energies (28 atoms, 24 k-points, bands at 4 k-points): 14 s on 16 vCPUs (AMD EPYC).", "Our DFT code, r²SCAN DFPT Γ-point phonons, permittivity and Born charges with their ground state (28 atoms, 32 k-points, further k-points of its own for the field's response): 6.4 min on 16 vCPUs (AMD EPYC).", "pydefect, finite-size charge corrections, 28 runs: 2 to 4 s each on 4 vCPUs (AMD EPYC), summing to 75 s.", "Its runs, timed or not, include those on the perfect crystal, and the semilocal search for the defect's structures."]}}